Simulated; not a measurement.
{"formula": "AgBiCo2F8", "space_group": "Cmmm", "property": "magnetic ordering temperature, exchange couplings and magnons", "method": {"name": "r²SCAN+U (U = 2.3 eV on Co) fit to collinear orders' energies, with a classical Monte Carlo", "program": "The DFT code and UppASD 6.0.2", "known_error": "On oxides and fluorides with a U it was mostly too low, and came within a quarter of the measured ordering temperature for 7 of 9 in our first test but only 1 of 11 in a second, where it gave 0.1 to 2 times the measured one, and it was far too high for a ferromagnetic iodide."}, "notes": ["The couplings are from the energies of collinear orders, with the relaxed crystal held. 16 runs were made, in cells of up to 24 atoms. The k-meshes have 30 to 60 points.", "The Curie–Weiss temperature is much rougher than an ordering temperature, and can have the wrong sign where couplings compete.", "With the same couplings, quantum spins S would have mean-field and Curie–Weiss temperatures (S + 1)/S times as large as these classical ones.", "With a U the couplings and magnons may still be too strong. Classical spins order too low, which can hide that in the temperature.", "The values leave out spin–orbit coupling.", "The remaining notes are on the crystal's structure and ground state.", "In our tests on five chlorides and bromides, the gap in r²SCAN with a U was up to 1.5 eV too narrow. We have tested no fluoride, whose gap may be several eV too narrow.", "With spin–orbit coupling a gap in r²SCAN+U is usually too narrow, so it needn't be nearer the real one than the gap without.", "r²SCAN+U can choose the wrong magnetic order, or give one to a crystal that really has none."], "caution": "Some of these results are doubtful; see the notes after them.", "values": {"neel_temperature_K": null}, "structure": {"cell": {"a": 7.213, "b": 7.367, "c": 6.58}, "sites": [["Ag", "2a", 0, 0, 0], ["Bi", "2d", 0, 0, 0.5], ["Co", "4l", 0, 0.5, 0.2427], ["F", "4g", 0.3249, 0, 0], ["F", "4h", 0.3184, 0, 0.5], ["F", "8n", 0, 0.2279, 0.2685]], "relaxed_in": "r²SCAN+U (U = 2.3 eV on Co)", "starting_structure": "a calculated one from the Alexandria database"}, "ground_state": {"method": "r²SCAN+U", "program": "dft", "energy_above_hull_meV_per_atom": 89, "magnetic_order": "antiferromagnetic"}, "notes_on_the_results": {"notes": ["The fit is too poor for any of the figures below to be given as a value. Such a misfit comes from couplings of more than two spins, from orbitals that are filled differently in different orders, or from longer couplings than could be fitted.", "They are fitted to E = −Σ J e·e over pairs of unit vectors, so a positive J favours parallel spins. There are 7 couplings, out to 7.2 Å, which take in those of longer bonds. Of the couplings, 5 are too small to tell from none, and taken as none. The fit misses the energies by 0.38 meV per spin, where those energies span 3.6 meV per spin. The spins are Co 3.0 μB, by the orders' net moments.", "The chief couplings in meV, each with the first atom's number of such neighbours and how their spins lie: Co–Co −1.17 (1 at 3.19 Å, opposed), −2.09 (1 at 3.39 Å, opposed).", "All of one atom's couplings add up to: Co +3.26 meV. In such a sum each counts as positive where it favours this order. In the model, parallel spins lie 3.3 meV per spin above this order, with the structure held.", "In the model this order is stable against every small turn, so no spiral, canting or other order lies lower.", "In a classical Monte Carlo (UppASD) it orders at 0.36 K, against 13 K in mean field. Its couplings of over a twentieth of the strongest join the spins only into chains. The Monte Carlo's figure then rests on what little holds the order together, and on the shape of the sample that was simulated, so it isn't given as a value. Whether and where the real crystal orders would also depend on quantum fluctuations and on the anisotropy, which is left out. The Curie–Weiss temperature is −13 K for these classical spins.", "Magnons, by UppASD's linear spin-wave theory without anisotropy: their band is 2.1 meV wide, and long waves travel at 1.0 km/s in the fastest direction. The long waves' speed in the slowest direction couldn't be settled."]}, "run_times": {"this_property": ["r²SCAN+U single point, 16 runs (spin-polarised): from 24 s (12 atoms, 60 k-points) to 77 s (24 atoms, 30 k-points) on 4 vCPUs (Intel Xeon), summing to 15 min.", "UppASD, classical Heisenberg Monte Carlo temperature scan with the model's ground state and spin waves (4 spins and 4 couplings per cell, supercells of some thousands of spins): 18 s on 16 vCPUs (Intel Xeon).", "Together these used 66 vCPU-minutes."]}}